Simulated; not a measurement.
{"material": "amorphous Si₀.₈P₀.₂O₂.₁ on GaAs", "family": "amorphous insulators on silicon, germanium and other cubic channels", "design": {"channel": "GaAs", "host": "Si", "guest": "P", "share": 0.2, "nitrogen": 0}, "what": "band alignment of amorphous Si₀.₈P₀.₂O₂.₁ and GaAs(001), as the mean of 10 stacks", "method": "A stack is periodic, with two abrupt interfaces on GaAs(001), and has no native oxide, interlayer, hydrogen or fixed charge. Both of the channel's faces end in Ga. The insulator has just enough extra anions to take the electrons of the faces' cut bonds. The insulator was melted and quenched between the faces by the learned potential PET-MAD, with every mass set to 25 u, under restraints that keep the channel whole, its back bonds free of anions, the anions apart and the film unpolarised. Then r²SCAN relaxed it for up to about eight steps at one k-point, with the channel's inner planes held, and lined up the two sides by the potentials at their atoms. The insulator's edges are medians over 6 cells of the glass alone, which PET-MAD quenched and r²SCAN relaxed. They are from PBE0 with 1/ε∞ of exact exchange, in one snapshot of PET-MAD's zero-point and 300 K vibrations. The channel's edges are HSE06's at r²SCAN's lattice, with the valence edge raised as spin–orbit coupling raises r²SCAN's. The code is our DFT code, but for the channel's lattice and spin–orbit shift and the glass's ε∞, which are VASP's. The optical permittivity is from r²SCAN in VASP.", "check_against_measurements": {"summary": "This method failed its check, against internal photoemission from one group on 12 channels and photoemission from seven groups on silicon. Between channels, a change in the insulator's conduction edge over the channel's valence edge was 0.68 eV off (root mean square), where 0.5 was allowed and predicting no change gives 0.70. A change of insulator was 0.69 eV off for electrons, against 0.64, and 0.87 for holes, against 0.92. Without silica, both were about twice as far off as predicting no change. Against internal photoemission, the conduction edges of insulators other than silica lay 0.5 eV too low on silicon, on average, and 0.5 eV too high on germanium. Barriers for holes were 0.7 eV too high on average, and Al₂O₃'s and HfO₂'s on silicon 0.9 to 2.3 eV too high. Nine of the alloy channels weren't compared, SiGe among them. The channel's gap, which the barrier for electrons subtracts, is unchecked, as are the density, the permittivity and the bonds.", "properties": {}}, "caveats": ["The potential feels no long-range field, and it sets where the ions near the interface end up, and so the interface's dipole. Melting eight pairs again in r²SCAN moved their mean barriers by up to 0.7 eV, and the standard errors leave that out.", "A stack has a gap if r²SCAN gives it over 0.3 eV at its one k-point. The others are averaged in, and the mean is unsound if they are the majority.", "By our own rule, a cell is partly crystallised if its cations' strongest Bragg peak is over half a perfect crystal's. Glassy ones have 0.15 to 0.4 of it, and some lie between.", "The hybrid's gaps of these glasses can miss those of real films by about 2 eV either way. Silica's is 9.9 eV against a measured 8.9 (Afanas'ev and Stesmans, 2000)."], "percent_of_stacks_with_a_gap": 50.0, "channel_gap_ev": 1.231, "values": {"electron_barrier_ev": 3.661, "hole_barrier_ev": 4.335, "insulator_gap_ev": 9.227, "density_g_cm3": 2.182, "optical_permittivity": 2.102}, "standard_errors_of_sampling": {"electron_barrier_ev": 0.213, "hole_barrier_ev": 0.262, "insulator_gap_ev": 0.178, "density_g_cm3": 0.041, "optical_permittivity": 0.024}, "standard_deviation_between_stacks_ev": 0.652, "with_the_glass_edges_from": {"r2scan": {"electron_barrier_ev": 2.499, "hole_barrier_ev": 1.805}, "hse06": {"electron_barrier_ev": 2.689, "hole_barrier_ev": 2.678}, "dielectric_dependent_pbe0_at_rest": {"electron_barrier_ev": 3.847, "hole_barrier_ev": 4.644}}, "partly_crystallised_but_counted_with_the_rest": {"stacks": "0 of 10", "cells_of_the_glass": "0 of 6"}, "definitions": "The barrier for holes is the channel's valence edge less the insulator's, and that for electrons is the insulator's conduction edge less the channel's. By our own rule, the glass's valence edge passes over one filled level for every 20 anions, which in oxides usually puts it 0.2 to 0.7 eV under the highest, and with nitrogen can put it further. Its conduction edge passes over up to as many empty levels that are spread over fewer than ten atoms.", "run_times": ["r²SCAN and HSE06 on the channel's crystal in our DFT code (8 atoms): 46 s on 16 vCPUs (Intel Xeon).", "melt, quench and vibrations of the glass with PET-MAD, 6 runs (124 atoms): 1,257 to 6,115 s each on 4 vCPUs (AMD EPYC, Intel Xeon).", "r²SCAN relaxation of the glass in our DFT code, 6 runs (124 atoms): 129 to 330 s each on 16 vCPUs (AMD EPYC, Intel Xeon).", "levels of the glass in our DFT code, once with HSE06 and twice with dielectric-dependent PBE0, 6 runs (124 atoms): 301 to 378 s each on 16 vCPUs (AMD EPYC).", "melt and quench of the insulator on the channel with PET-MAD, 10 runs (255 atoms): 1,343 to 5,840 s each on 16 vCPUs (AMD EPYC).", "r²SCAN relaxation of the stack in our DFT code, 10 runs (255 atoms): 295 to 1,275 s each on 16 vCPUs (AMD EPYC, Intel Xeon)."]}